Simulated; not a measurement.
{"formula": "NbVNiPt", "space_group": "Pmmm", "property": "magnetic ground state among collinear orders", "method": {"name": "r²SCAN", "program": "dft", "known_error": "On metals of V to Ni other than oxides and halides in our tests, it told rightly whether a magnet has a net moment or is an antiferromagnet in 82 of 96, made strong magnets' net moments 14% too large on average, and gave moments to 13 of 22 that have no magnetic order. Its competing phases and elements may have used any of our builds. Put on one zero, their energies agreed within 0.13 meV per atom in nine of ten, but about one magnetic run in fifty ended in another state."}, "notes": ["The values leave out spin–orbit coupling."], "values": {"magnetic_order": "none", "kind_of_order_is_decided_in_this_method": true, "net_moment_μB_per_formula_unit": 0.0}, "structure": {"cell": {"a": 3.682, "b": 3.846, "c": 3.954}, "sites": [["Nb", "1a", 0, 0, 0], ["V", "1f", 0.5, 0.5, 0], ["Ni", "1d", 0.5, 0, 0.5], ["Pt", "1g", 0, 0.5, 0.5]], "relaxed_in": "r²SCAN", "starting_structure": "a calculated one from the Alexandria database"}, "ground_state": {"method": "r²SCAN", "program": "dft", "energy_above_hull_meV_per_atom": 73}, "notes_on_the_results": {"notes": ["No lower state came from starting with parallel or opposed spins."]}}